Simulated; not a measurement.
{"formula": "Ca2CuF8", "space_group": "C2/m", "property": "effective masses", "method": {"name": "r²SCAN without spin–orbit coupling or phonons, as the bare bands' conductivity masses, averaged over each edge's carriers at 300 K", "program": "The DFT code and BoltzTraP2 26.3.1", "known_error": "We have no test on magnets or on bands as narrow as its electrons' and holes', whose masses depend strongly on the functional, and whose real carriers often hop as small polarons."}, "notes": ["A carrier's mass is the harmonic mean over directions.", "The distance to the next band is the least at one k-point, among the states within 0.1 eV of the edge.", "The moments are held in their order, which a real crystal may have lost at 300 K. Another order, even of nearly the same energy, can halve or double a heavy mass.", "Values are capped at 50 mₑ. A heavier mass is only rough, and the interpolation's noise can make it far too light.", "The remaining notes are on the crystal's structure and ground state.", "r²SCAN can choose the wrong magnetic order, or give one to a crystal that really has none."], "caution": "Some of these results are doubtful; see the notes after them.", "structure": {"cell": {"a": 9.458, "b": 7.185, "c": 4.435, "beta": 110.17}, "sites": [["Ca", "4i", 0.3409, 0, 0.6407], ["Cu", "2a", 0, 0, 0], ["F", "4i", 0.1124, 0, 0.7626], ["F", "4i", 0.4082, 0, 0.1903], ["F", "8j", 0.1301, 0.177, 0.2621]], "relaxed_in": "r²SCAN", "starting_structure": "a calculated one from the Alexandria database"}, "values": {"electron_mass_mₑ": 16, "electron_masses_by_direction_mₑ": {"along b": 10, "at 31° from the normal to the ab plane": 13, "at 10° from [10−1]": "over 50"}, "electron_density_of_states_mass_mₑ": 11, "effective_density_of_conduction_states_at_300_K_per_cm3": 8.5e+20, "distance_to_the_next_conduction_band_of_its_spin_eV": 0.58, "hole_mass_mₑ": 8.6, "hole_masses_by_direction_mₑ": {"at 3° from c": 3.5, "at 3° from the normal to the bc plane": 26, "along b": 47}, "hole_density_of_states_mass_mₑ": 17, "effective_density_of_valence_states_at_300_K_per_cm3": 1.7e+21, "distance_to_the_next_valence_band_of_its_spin_eV": 0.0}, "ground_state": {"method": "r²SCAN", "program": "dft", "energy_above_hull_meV_per_atom": 40, "magnetic_order": "antiferromagnetic"}, "notes_on_the_results": {"notes": ["Electrons: 10.5 mₑ along b, 12.8 at 31° from the normal to the ab plane and 110 at 10° from [10−1], with a harmonic mean of 16.5. Their density-of-states mass, with all bands and valleys, is 10.5 mₑ. At the edge's own wavevector, the next band of its spin lies 0.67 eV higher. Among the states within 0.1 eV of the edge, that vertical distance falls to about 0.58 eV.", "Two bands of one spin meet at the valence top.", "The gap of these bands, 0.36 eV, is well under HSE06's, 1.52, but HSE06 can overstate the gaps of such compounds, so either may be the nearer.", "The real crystal may be a metal, without these band edges.", "The magnetic cell is twice as large as the crystal's primitive cell. That folds the bands, so the next band can be the same one, brought from another wavevector.", "The remaining notes are on the crystal's structure and ground state.", "Without a U, the gap in r²SCAN of a compound with moments on an open d shell can be several times too narrow."]}, "run_times": {"this_property": ["r²SCAN single point with band energies, 6 runs (22 atoms, 144 k-points, spin-polarised): from 17 s (bands at 1 k-point) to 75 s (bands at 320 k-points) on 16 vCPUs (AMD EPYC), summing to 4.9 min.", "BoltzTraP2, band interpolation and Boltzmann transport (22 atoms, 20 bands, 425 irreducible k-points): 9 s on 4 vCPUs (Intel Xeon).", "Together these used 78 vCPU-minutes."]}}